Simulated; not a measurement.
{"series": "Core levels of the products of the adsorption of compounds of B on amorphous SiO₂ with 4.1 OH per nm²", "what_changes": "the ligands", "about": "These values are gathered from the members' own records, and the series may have further members that aren't given here. A pair of members is compared in the methods that have both. The methods disagree on it if two put it in opposite orders, each by more than any stated margin, and it's otherwise too close to tell if one is within that margin. Signs are counted likewise. A percentage is null where the mean size is within the margin. Agreement between methods doesn't show that they're right.", "quantities": [{"quantity": "B 1s binding energy from the clean face's vacuum level, in eV", "methods_and_checks": ["Plane-wave PAW DFT in VASP 6.6.1, as the difference of total energies with and without a core hole, corrected on a surface for the hole's periodic images. Each functional takes the same structure, which r²SCAN+rVV10 in our DFT code relaxed, mostly from a learned potential's proposal. Each element's binding energies are tied to one measured line, so the functionals' agreement on their size shows little, and it's their changes between members that test them. The runs have a frozen core, and on our test molecules r²SCAN's 2p shifts of Al, Si, P and S were on average 6 to 7% larger than all-electron PySCF's, by up to 0.6 eV, and some metals' were off by as large a share or more. A small shift whose initial- and final-state parts nearly cancel can be off by a larger one. A member with unlike atoms of an element gives the sort that its note names. Unless the quantity names an element, that atom can be of another element from one member to the next, as the one that binds comes first. Outside metals each face has its own zero, its vacuum level, so a change of binding energy between faces includes that of their potentials, and spectra wouldn't show it as it stands. Members can differ in their site and coverage, and their own records have the known errors."], "members": [{"member": "BH3", "note": "1s of B in BH2, bonded to 2 H, and to O of the surface; its sort is unchecked against measurements", "r²SCAN": 197.32, "HSE06": 197.3, "PBEsol": 197.3}, {"member": "BF3", "note": "1s of B in BF2, bonded to 2 F, and to O of the surface; its sort is unchecked against measurements", "r²SCAN": 200.68, "HSE06": 200.64, "PBEsol": 200.46}], "agreement": {"margin": 0.1, "all methods": {"on_each_member's_sign": {"agree": 2, "disagree": 0}, "on_each_pair's_order": {"agree": 1, "disagree": 0}}, "HSE06 against r²SCAN": {"on_each_member's_sign": {"agree": 2, "disagree": 0}, "on_each_pair's_order": {"agree": 1, "disagree": 0}, "mean_difference": -0.03, "mean_absolute_difference_as_percent_of_the_mean_size": 0.0, "mean_absolute_difference_in_changes_between_members_as_percent_of_their_mean_size": 0.6}, "PBEsol against r²SCAN": {"on_each_member's_sign": {"agree": 2, "disagree": 0}, "on_each_pair's_order": {"agree": 1, "disagree": 0}, "mean_difference": -0.12, "mean_absolute_difference_as_percent_of_the_mean_size": 0.1, "mean_absolute_difference_in_changes_between_members_as_percent_of_their_mean_size": 6.0}}}, {"quantity": "shift of the named atom's line from the free molecule's, in eV", "methods_and_checks": ["Plane-wave PAW DFT in VASP 6.6.1, as the difference of total energies with and without a core hole, corrected on a surface for the hole's periodic images. Each functional takes the same structure, which r²SCAN+rVV10 in our DFT code relaxed, mostly from a learned potential's proposal. Each element's binding energies are tied to one measured line, so the functionals' agreement on their size shows little, and it's their changes between members that test them. The runs have a frozen core, and on our test molecules r²SCAN's 2p shifts of Al, Si, P and S were on average 6 to 7% larger than all-electron PySCF's, by up to 0.6 eV, and some metals' were off by as large a share or more. A small shift whose initial- and final-state parts nearly cancel can be off by a larger one. A member with unlike atoms of an element gives the sort that its note names. Unless the quantity names an element, that atom can be of another element from one member to the next, as the one that binds comes first. Outside metals each face has its own zero, its vacuum level, so a change of binding energy between faces includes that of their potentials, and spectra wouldn't show it as it stands. Members can differ in their site and coverage, and their own records have the known errors."], "members": [{"member": "BH3", "note": "1s of B in BH2, bonded to 2 H, and to O of the surface; counted from free BH3's B bonded to 3 H; its sort is unchecked against measurements", "r²SCAN": -0.52, "HSE06": -0.38, "PBEsol": -0.89}, {"member": "BF3", "note": "1s of B in BF2, bonded to 2 F, and to O of the surface; counted from free BF3's B bonded to 3 F; its sort is unchecked against measurements", "r²SCAN": -2.23, "HSE06": -2.22, "PBEsol": -2.29}], "agreement": {"margin": 0.1, "all methods": {"on_each_member's_sign": {"agree": 2, "disagree": 0}, "on_each_pair's_order": {"agree": 1, "disagree": 0}}, "HSE06 against r²SCAN": {"on_each_member's_sign": {"agree": 2, "disagree": 0}, "on_each_pair's_order": {"agree": 1, "disagree": 0}, "mean_difference": 0.075, "mean_absolute_difference_as_percent_of_the_mean_size": 5.5, "mean_absolute_difference_in_changes_between_members_as_percent_of_their_mean_size": 7.6}, "PBEsol against r²SCAN": {"on_each_member's_sign": {"agree": 2, "disagree": 0}, "on_each_pair's_order": {"agree": 1, "disagree": 0}, "mean_difference": -0.215, "mean_absolute_difference_as_percent_of_the_mean_size": 15.6, "mean_absolute_difference_in_changes_between_members_as_percent_of_their_mean_size": 18.1}}}, {"quantity": "shift from the substrate's own line, of a surface atom that the species has changed, in eV", "methods_and_checks": ["Plane-wave PAW DFT in VASP 6.6.1, as the difference of total energies with and without a core hole, corrected on a surface for the hole's periodic images. Each functional takes the same structure, which r²SCAN+rVV10 in our DFT code relaxed, mostly from a learned potential's proposal. Each element's binding energies are tied to one measured line, so the functionals' agreement on their size shows little, and it's their changes between members that test them. The runs have a frozen core, and on our test molecules r²SCAN's 2p shifts of Al, Si, P and S were on average 6 to 7% larger than all-electron PySCF's, by up to 0.6 eV, and some metals' were off by as large a share or more. A small shift whose initial- and final-state parts nearly cancel can be off by a larger one. A member with unlike atoms of an element gives the sort that its note names. Unless the quantity names an element, that atom can be of another element from one member to the next, as the one that binds comes first. Outside metals each face has its own zero, its vacuum level, so a change of binding energy between faces includes that of their potentials, and spectra wouldn't show it as it stands. Members can differ in their site and coverage, and their own records have the known errors."], "members": [{"member": "BH3", "note": "1s of surface O bonded to Si, and to B of the species; its sort is unchecked against measurements", "r²SCAN": 0.68, "HSE06": 0.71, "PBEsol": 0.73}, {"member": "BF3", "note": "1s of surface O bonded to Si, and to B of the species; its sort is unchecked against measurements", "r²SCAN": 0.51, "HSE06": 0.55, "PBEsol": 0.51}], "agreement": {"margin": 0.1, "all methods": {"on_each_member's_sign": {"agree": 2, "disagree": 0}, "on_each_pair's_order": {"agree": 1, "disagree": 0}}, "HSE06 against r²SCAN": {"on_each_member's_sign": {"agree": 2, "disagree": 0}, "on_each_pair's_order": {"agree": 1, "disagree": 0}, "mean_difference": 0.035, "mean_absolute_difference_as_percent_of_the_mean_size": 5.9, "mean_absolute_difference_in_changes_between_members_as_percent_of_their_mean_size": 5.9}, "PBEsol against r²SCAN": {"on_each_member's_sign": {"agree": 2, "disagree": 0}, "on_each_pair's_order": {"agree": 1, "disagree": 0}, "mean_difference": 0.025, "mean_absolute_difference_as_percent_of_the_mean_size": 4.2, "mean_absolute_difference_in_changes_between_members_as_percent_of_their_mean_size": 29.4}}}]}